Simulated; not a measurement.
{"fragment": "Ni(CH3NC(CH3)NCH2)", "formula": "NiC4H8N2", "face": "NiAl(110)", "about": "Part of a network of reactions for the thermal atomic layer deposition of NiAl on itself. The slab was cut from the crystal at rev-vdW-DF2's lattice (a = 2.881 Å), and is 6.2 Å thick, with its lowest 50% of atoms held and Al and Ni outermost. In rev-vdW-DF2 it had the lowest surface energy of 8 endings of 5 low-index faces that aren't polar, each in its smallest cell, at chemical potentials midway between those of the film's equilibria with its two neighbouring solids. In rev-vdW-DF2's tests of this slab with Cl, CO and an adatom, a finer k-mesh than the energies' moved an energy of adsorption by up to 0.02 eV (1.2%), a wider cell (where the site was the same) by 0.01 eV (1.1%), and more held layers by 0.04 eV (2.9%), where the percentages are of those energies' mean size.", "method": "Plane-wave PAW DFT. rev-vdW-DF2 made the structures and vibrations, from starts that learned potentials proposed, and r²SCAN+rVV10, optB88-vdW and RPBE are single points on those structures. optB88-vdW is close kin to rev-vdW-DF2, so their agreement shows little, and RPBE has no dispersion, so it binds large fragments too weakly. A star marks what is adsorbed. Each fragment is alone in its cell on a clean face, where a film that grows is crowded and rough. Energies are electronic, with no zero-point energy unless they say so. The slab is Al32Ni32, with its lowest 32 atoms held, in a cell of 0.94 nm² by 25 Å, with a dipole correction. Its k-mesh is 2×2 shifted for structures and 3×3 for energies, which are extrapolated from a Gaussian smearing of 0.2 eV. Each energy had a search for lower electronic states. rev-vdW-DF2's also tested for a magnet, and the other methods have spin only where it found one. Free molecules and solids were relaxed in rev-vdW-DF2 too, in cells and meshes of their own, and each method has one cutoff for them and the slab. Atoms count as bonded within 1.22 times the sum of their covalent radii plus 0.1 Å, and hollows of different stacking aren't told apart. Wavenumbers are with the slab held still, so by the reduced mass the stretch of a bond to one of its atoms is too low, by up to about half where that atom is much the lighter.", "search": "The learned potential PET-MAD relaxed 112 starts, which were made by docking it at random sites. It then tried 96 changes to the lowest. Another learned potential relaxed 144 more starts. DFT relaxed 5 of the proposed structures.", "known_errors": ["Against 9 binding energies of H, O and small molecules on Ru, Rh and Ir, derived from measurements, the mean absolute error was 0.33 eV (29% of the mean size) in rev-vdW-DF2, 0.49 (43%) in r²SCAN+rVV10, 0.33 (29%) in optB88-vdW and 0.29 (25%) in RPBE. In rev-vdW-DF2, all of them were too strong. RPBE's error is mostly that of NH₃ and two alkanes, which it binds too weakly or not at all. In rev-vdW-DF2, 7 differences between them of over 0.2 eV (0.61 on average) were 25% off, and 100% had the right sign. So rev-vdW-DF2 missed our pass mark (0.2 eV and 25%, with differences under 50% off and 85% right in sign). Trends between faces are barely tested. No measured case had a halogen, a precursor or a large ligand, or was on Mo or a compound.", "In all 26 whole reactions that were checked against tabulated enthalpies (of metal halides, carbonyls and RuO₄), all four methods put the way from the gaseous precursor to the film too far uphill, by a mean 1.6 to 1.9 eV a molecule (47% to 57% of the mean size). Their spread doesn't show this error, and how it's shared among the steps is unknown.", "A random 75 early fragments were searched again, about three times as hard and from another seed. In rev-vdW-DF2 that found a state over 0.1 eV lower (3% of a mean formation energy) in 6 of them, by at most 0.8 eV. The larger ones among them had had about 50 to 65 starts on PET-MAD, where later ones have 112."], "first_starts_that_became_something_else_on_PET-MAD": {"NiH(CH3NC(CH3)NCH)*": 1}, "formation_energy_eV": {"reaction": "Ni(solid) + 4 CH4(g) + 2 NH3(g) → Ni(CH3NC(CH3)NCH2)* + 7 H2(g)", "rev-vdW-DF2": 4.63, "r²SCAN+rVV10": 5.28, "optB88-vdW": 4.45, "RPBE": 6.39, "range": "1.94 eV, 37% of their mean size (0.83 eV without RPBE)", "signs": "agree"}, "in_rev-vdW-DF2": {"bonded": "Ni to 2 Al and 2 Ni; C to 1 Ni; N to 1 Al", "bonds_to_the_slab_Å": {"Ni1–Ni(s)": [2.26, 2.49], "Ni1–Al(s)": [2.32, 2.78], "C2–Ni(s)": [2.04], "N5–Al(s)": [1.88]}, "own_bonds_Å": {"C2–N5": 1.48, "N5–C6": 1.34, "C6–C7": 1.51, "Ni1–N11": 1.87, "C6–N11": 1.34, "N11–C12": 1.47}, "bader_charge_e": -1.18, "bader_charges_e": {"Ni1": -0.23, "C2": 0.08, "N5": -1.37, "C6": 1.02, "C7": 0.01, "N11": -1.1, "C12": 0.33}, "work_function_eV": {"clean": 4.89, "with_it": 3.65}, "d_band_centre_of_the_bonded_atoms_when_clean_eV": -1.53, "largest_move_of_a_slab_atom_Å": 0.19, "poses_and_their_eV_above_it_on_the_structures_mesh": [["Ni to 2 Al and 2 Ni; C to 1 Ni; N to 1 Al", 0.0], ["Ni to 2 Al and 2 Ni; C to 1 Ni; N to 1 Al and 1 Ni; N to 1 Al", 0.11], ["Ni to 2 Al and 2 Ni; C to 1 Ni; N to 1 Al and 1 Ni", 0.15]], "structure_Å": "Ni1 0.00 0.00 1.53; C2 0.55 -4.75 1.89; H3 1.51 -4.99 2.39; H4 -0.25 -5.31 2.41; N5 0.28 -3.30 1.90; C6 0.43 -2.53 2.99; C7 0.79 -3.18 4.30; H8 0.55 -4.25 4.28; H9 1.87 -3.07 4.49; H10 0.26 -2.71 5.14; N11 0.29 -1.20 2.93; C12 0.51 -0.41 4.14; H13 1.51 -0.58 4.58; H14 -0.25 -0.60 4.92; H15 0.45 0.66 3.88; Al(s) -1.74 1.59 0.06; Al(s) 1.59 -0.68 -0.02; Ni(s) -1.12 -0.80 -0.27; Ni(s) 0.76 1.72 -0.11; Ni(s) 0.74 -5.43 -0.03; Al(s) -0.17 -3.01 0.10"}, "run_times": ["a search for a fragment's poses with the learned potential PET-MAD (79 atoms): 813 s on 16 vCPUs (AMD EPYC).", "relaxations with a learned potential, and not DFT (79 atoms): 19 s on one shared H100.", "rev-vdW-DF2 relaxation of a slab, 6 runs (64 to 79 atoms): 23 to 384 s each on 16 vCPUs (AMD EPYC).", "rev-vdW-DF2 single point on a slab, with a search for lower electronic states, 3 runs (64 to 79 atoms): 12 to 320 s each on 16 vCPUs (AMD EPYC).", "r²SCAN+rVV10 single point on a slab, with a search for lower electronic states, 2 runs (64 to 79 atoms): 68 to 128 s each on 16 vCPUs (AMD EPYC).", "optB88-vdW single point on a slab, with a search for lower electronic states, 2 runs (64 to 79 atoms): 25 to 50 s each on 16 vCPUs (AMD EPYC).", "RPBE single point on a slab, with a search for lower electronic states, 2 runs (64 to 79 atoms): 17 to 42 s each on 16 vCPUs (AMD EPYC).", "rev-vdW-DF2 force constants of an adsorbate by finite differences in the DFT code, 3 runs (79 atoms): 389 to 451 s each on 16 vCPUs (AMD EPYC)."]}